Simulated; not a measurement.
{"property": "capture of carriers at a defect's level", "host": "4H-SiC", "formula": "SiC", "space_group": "P6_3mc", "defect": "B on a site of Si next to Mg on a site of Si", "symbol": "B_Si–Mg_Si", "level": "(0/-1)", "lies_on": "the quasi-cubic site of Si and the quasi-cubic site of Si", "series": ["Capture at the levels of B_Si–Mg_Si in 4H-SiC", "Capture at the (0/-1) level of B_Si in 4H-SiC, alone and with a neighbouring defect", "Capture at the (0/-1) level of Mg_Si in 4H-SiC, alone and with a neighbouring defect"], "method": "Every value is calculated by DFT, and not measured, in our plane-wave PAW DFT code. Each is under its method's name: the screened hybrid HSE06; DD-r²SCAN, which is r²SCAN with a share of 1/ε∞ = 0.151 of unscreened exact exchange; the middle-range hybrid HISS; or plain r²SCAN, whose gap is too narrow. The cell has 160 sites, on r²SCAN's lattice, with a shifted 2×2×2 k-mesh and smooth cutoffs centred on 390 eV (HSE06, DD-r²SCAN, HISS and r²SCAN). Each charge's start came from a search of many sites, shapes and spins in r²SCAN and HSE06, on an earlier build. HSE06 relaxed those starts. To find two states that a downhill path joins, one charge's structure is then given the other charge and relaxed. Each method relaxed both states at those spins, and followed each along the line through the minima, with closed shells kept unpolarised. Lower electronic states were searched for at both minima's structures, and not at the other points. The points take a looser SCF tolerance than the default, which moved a test's energy by under 0.2 meV. Where the carrier leaves its orbital on the defect, the difference of the two curves is extended as a straight line. Levels have Kumagai and Oba's correction (Phys. Rev. B 89, 195205), and count from that method's own band edges. The ions beyond the cell are added, as a second vibration that a point charge displaces, to the relaxation energies, Huang–Rhys factors, light, barriers and cross-sections. Cross-sections follow Alkauskas, Yan and Van de Walle (Phys. Rev. B 90, 075202), on each method's anharmonic curves. All take HSE06's electron–phonon coupling with the bands within 26 meV of the edge, uncorrected for the cell's charge, and a point charge's Sommerfeld factor at HSE06's harmonic mean mass. That analysis is by our own code. There is no spin–orbit coupling, dispersion term, vibrational entropy or narrowing of the gap by vibrations.", "lab_check": {"result": "This kind missed most of the marks that were set before it was compared with measurements. Only its levels passed. The figures are HSE06's, mostly for Si, Ge and GaN, and no gate oxide or silicon nitride was checked.", "levels": "Passed in HSE06 and DD-r²SCAN, and missed in the other two. 55 of 57 were found, and missed by 0.13 eV on average (10% of the gap), and by up to 0.67. DD-r²SCAN's missed by 0.13, HISS's by 0.18 and r²SCAN's by 0.28. Differences within a host missed by 0.14 eV, which is 90% of their mean size, though those over 0.2 eV had the right sign in 93% of pairs. The only three in oxides (Ga₂O₃ and ZnO) were all about 0.4 eV too shallow (34 to 71% of their depth). HSE06's gaps of GaN and AlN are 8% too narrow, and the other hybrids' 5 to 16% too wide. Oxides' gaps may be further off.", "relaxation_energies": "Missed. 20 were too large by 0.17 eV on average (53% of the measured mean), as an offset and not a factor, and the other hybrids' were larger still. In GaN about 0.07 eV of that comes from how the measured ones are defined. Changes within a host were good to 28%, and those over 0.1 eV had the right sign in 96% of pairs. Ten phonon energies were 37% too low, largely as they leave out the ions beyond the cell.", "light": "Missed. All 16 energies were too low, by 0.45 eV on average (17%; DD-r²SCAN's missed by 12% and HISS's by 11%) and by up to 1.3 in ZnO, though changes over 0.2 eV within a host all had the right sign. Ten widths in GaN were within 11% on average, but their order was unreliable.", "cross_sections": "Missed badly. 30 of 44 got a value. The 16 that release under three times their relaxation energy were off by a median factor of 10, and by up to 10⁵. The other 14 were off by a median factor of about 6,000, and by up to 10¹⁰ or more, nearly all too low, as were all 7 at attractive centres.", "barriers": "Missed. The cross-sections' own had a value for only 11, which missed by 0.02 eV on average, or as much as their size. Of the 16 classical barriers on the curves, 8 were under 0.1 eV, and the rest were 0.12 to 2.3 eV. So a high barrier or a small cross-section here doesn't show that the real capture is slow."}, "known_error": "A random sample, of 69 levels of 25 defects, was repeated in HSE06 in a cell about twice as large, at one k-point. In gaps over 2 eV the levels moved by 0.3% of the gap on average, the relaxation energies by 1.5% of their mean and the barriers by 5% of theirs. In narrower gaps those were 1.3%, 7% and 27%, the last mostly in a few cases. Cross-sections typically moved under twofold, but at worst by over 10⁵ (in Ge). By the later, fuller set of those repeats, about one in nine distances between the minima, and one in seven Huang–Rhys factors, moved by 10% or more. Searching 26 crossings in all coordinates changed their barriers by about 20% of their mean, and lowered 5 by over 0.1 eV. In a small cell, VASP's HSE06 repeated 172 sums of the two relaxation energies to 0.3% of their mean in the wider gaps, and to 0.5% in the narrower. In one more it ended in another electronic state, and was 55% higher. A barrier that rests on an extended curve is rough. Searching 61 defects again, with three times the random moves, found a lower state at 7 of their 183 stable charges (4%).", "definitions": "Q is the mass-weighted distance along the straight line from the higher charge's minimum (x = 0) to the lower's (x = 1). A charge's relaxation energy is its energy at the other's structure above its own minimum. Its phonon energy is from the cell's curvature along Q about that minimum, and its Huang–Rhys factor counts the phonons in its relaxation. A barrier on the curves is the least classical energy at which the two states meet, with the carrier at its band's edge. Tunnelling or a crossing off the line can make a real activation energy far lower, and a repulsive centre's field adds to it. Marcus's is (released − λ)²/4λ, for the mean relaxation energy λ, where the two are within twofold. A capture is inverted if it releases more than the final charge's relaxation energy. Light's energies are vertical ones, between the level and that band's edge. They're given where they lie in the gap and both charges keep the carrier on the defect, and don't show that it glows. A width is at half height, for a Gaussian. It takes one vibration along the line for all those in the cell, and so is narrower than they would give wherever soft and stiff ones both take part. A cross-section is for direct capture by many phonons alone, into one final structure, and is the coefficient over √(3kT/m), with the density-of-states mass. It leaves out capture through excited or hydrogen-like states, other vibrations, Auger capture and light, so a real one can be far larger. The carrier is taken to be in its band, though many oxides trap holes by themselves. A host's atom between the sites, with an empty site beside it, has sometimes just swung aside by about 1 Å, with its bonds whole. A small v is a vacancy.", "notes_with_values_in_HSE06_unless_they_name_another_method": ["Some of these results are doubtful; see the notes after them."], "band_gap_eV": {"HSE06": 3.14, "DD-r²SCAN": 3.5, "HISS": 3.68, "r²SCAN": 2.61}, "level_above_valence_band_eV": {"HSE06": 0.69, "DD-r²SCAN": 0.81, "HISS": 0.88, "r²SCAN": 0.41}, "distance_between_the_minima_u½Å": {"HSE06": 0.74, "DD-r²SCAN": 0.77, "HISS": 0.86, "r²SCAN": 0.59}, "longest_move_of_an_atom_Å": {"HSE06": 0.05, "DD-r²SCAN": 0.05, "HISS": 0.07, "r²SCAN": 0.04}, "part_of_each_relaxation_energy_from_ions_beyond_the_cell_eV": 0.09, "states": [{"charge": 0, "net_spin_μB": 3, "structure_in_HSE06": "One Mg lies on a 4-fold site of Si, with 4 C at 2.12 to 2.16 Å. One B lies on a 4-fold site of Si, with 4 C at 1.67 to 1.78 Å. Those two atoms are 3.00 Å apart.", "relaxation_energy_eV": {"HSE06": 0.29, "DD-r²SCAN": 0.3, "HISS": 0.38, "r²SCAN": 0.2}, "phonon_energy_meV": {"HSE06": 55, "DD-r²SCAN": 55, "HISS": 56, "r²SCAN": 53}, "Huang_Rhys_factor": {"HSE06": 4.4, "DD-r²SCAN": 4.6, "HISS": 5.9, "r²SCAN": 2.9}}, {"charge": -1, "net_spin_μB": 2, "structure_in_HSE06": "One Mg lies on a 4-fold site of Si, with 4 C at 2.06 to 2.20 Å. One B lies on a 4-fold site of Si, with 4 C at 1.67 to 1.78 Å. Those two atoms are 3.04 Å apart.", "relaxation_energy_eV": {"HSE06": 0.3, "DD-r²SCAN": 0.31, "HISS": 0.39, "r²SCAN": 0.21}, "phonon_energy_meV": {"HSE06": 62, "DD-r²SCAN": 63, "HISS": 65, "r²SCAN": 60}, "Huang_Rhys_factor": {"HSE06": 4.1, "DD-r²SCAN": 4.3, "HISS": 5.4, "r²SCAN": 2.7}}], "electron_capture": {"reaction": "B_Si–Mg_Si(0) + e⁻ → B_Si–Mg_Si(-1)", "centre": "neutral", "energy_released_eV": {"HSE06": 2.45, "DD-r²SCAN": 2.69, "HISS": 2.8, "r²SCAN": 2.2}, "barrier_rests_on_an_extended_curve_in": "HSE06, DD-r²SCAN, HISS and r²SCAN", "barrier_on_the_curves_eV": {"HSE06": "over 2.5", "DD-r²SCAN": "over 2.5", "HISS": "over 2.5", "r²SCAN": "over 2.5"}, "Marcus's_barrier_eV": {"HSE06": "over 2.5", "DD-r²SCAN": "over 2.5", "HISS": "over 2.5", "r²SCAN": "over 2.5"}, "emitted_light_eV": {"HSE06": 2.16, "DD-r²SCAN": 2.38, "HISS": 2.41, "r²SCAN": 1.99}, "its_width_at_0_K_eV": {"r²SCAN": 0.28}, "absorbed_light_that_frees_the_carrier_eV": {"HSE06": 2.75, "DD-r²SCAN": 2.99, "HISS": 3.18, "r²SCAN": 2.4}, "doubts_on_the_cross_section": "In HSE06 the capture releases over three times its relaxation energy, where one vibration gives far too little, and other routes usually take over. The coupling along the line is very weak, as it is where symmetry forbids it, so other vibrations, or a band just past the edge, may carry the capture.", "direct_multiphonon_cross_section_at_300_K_cm²": {"HSE06": "under 1e-24", "DD-r²SCAN": "under 1e-24", "HISS": "under 1e-24", "r²SCAN": "under 1e-24"}, "in_HSE06": {"coupling_eV_per_u½Å": 0.0035, "coupling_taken_at": "B_Si–Mg_Si(-1)", "Sommerfeld_factor_at_300_K": 1.0}}, "hole_capture": {"reaction": "B_Si–Mg_Si(-1) + h⁺ → B_Si–Mg_Si(0)", "centre": "attractive", "energy_released_eV": {"HSE06": 0.69, "DD-r²SCAN": 0.81, "HISS": 0.88, "r²SCAN": 0.41}, "barrier_rests_on_an_extended_curve_in": "r²SCAN", "barrier_on_the_curves_eV": {"r²SCAN": 0.07}, "Marcus's_barrier_eV": {"HSE06": 0.13, "DD-r²SCAN": 0.21, "HISS": 0.16, "r²SCAN": 0.05}, "emitted_light_eV": {"HSE06": 0.39, "DD-r²SCAN": 0.51, "HISS": 0.5, "r²SCAN": 0.21}, "its_width_at_0_K_eV": {"DD-r²SCAN": 0.34, "HISS": 0.38}, "absorbed_light_that_frees_the_carrier_eV": {"HSE06": 0.98, "DD-r²SCAN": 1.13, "HISS": 1.27, "r²SCAN": 0.62}, "doubts_on_the_cross_section": "A value over 2.6e-14 cm² passes what s-wave scattering allows at 300 K, so it only shows that the capture is very fast.", "direct_multiphonon_cross_section_at_300_K_cm²": {"HSE06": 1.6e-14, "DD-r²SCAN": 4.7e-15, "HISS": 8.8e-15, "r²SCAN": 4.6e-14}, "its_range_among_the_hybrids_in_decades": 0.5, "in_HSE06": {"coupling_eV_per_u½Å": 0.18, "coupling_taken_at": "B_Si–Mg_Si(-1)", "Sommerfeld_factor_at_300_K": 13.0, "coefficient_at_300_K_cm³_per_s": 1.4e-07, "cross_section_cm²": {"150 K": 2.5e-14, "450 K": 1.4e-14}, "its_activation_energy_near_300_K_eV": -0.01}}, "agreement_between_methods": {"the_level_lies": {"in the gap's lower half": "HSE06, DD-r²SCAN, HISS and r²SCAN"}, "the_lower_barrier_on_the_curves_is": {"the hole's": "HSE06, DD-r²SCAN, HISS and r²SCAN"}, "the_electron's_capture_is": {"inverted": "HSE06, DD-r²SCAN, HISS and r²SCAN"}, "the_hole's_capture_is": {"inverted": "HSE06, DD-r²SCAN, HISS and r²SCAN"}, "range_of_λ_among_the_hybrids_as_percent_of_its_mean": 27}, "atoms_in_HSE06": {"orbital_that_takes_the_carrier": "By Löwdin's projections at x = 0.5 and one k-point, which can make like atoms differ, it has 30% on C5 (mostly p) and 29% on C6 (mostly p), and 6% on the half of the atoms that is furthest from the defect.", "bonds_and_near_distances_that_change_most_Å_from_0_to_-1": ["C6–Mg1 2.145 → 2.078", "C5–Mg1 2.122 → 2.059", "C7–Mg1 2.157 → 2.202", "Si1–C5 1.864 → 1.821", "C6–Si2 1.853 → 1.815", "C1–Mg1 2.120 → 2.157"], "columns": "atom | place at x = 0, in Å from the defect's middle | move to x = 1, in Å | moments at x = 0 and 1, in μB | Bader charges likewise", "nearest_atoms": ["Mg1 | 0.76 1.29 -0.04 | 0.02 0.05 -0.01 | 0.18 0.13 | 1.61 1.62", "B1 | -0.76 -1.29 0.04 | 0.00 0.01 -0.01 | 0.03 0.03 | 1.76 1.76", "C1 | 0.66 -0.74 -0.64 | 0.00 0.01 0.00 | 0.45 0.46 | -2.32 -2.31", "C2 | -0.74 -1.28 1.79 | 0.00 0.00 0.00 | 0.01 0.01 | -2.70 -2.70", "C3 | -2.17 -0.45 -0.56 | 0.00 0.01 0.00 | 0.01 0.01 | -2.68 -2.68", "C4 | -0.74 -2.96 -0.57 | 0.00 0.00 0.00 | 0.09 0.08 | -2.59 -2.60", "C5 | -0.93 2.40 -0.67 | 0.03 -0.03 0.02 | 0.39 0.08 | -2.52 -2.83", "C6 | 2.50 2.38 -0.66 | -0.01 -0.03 0.01 | 0.34 0.07 | -2.57 -2.84", "C7 | 0.81 1.40 2.11 | 0.00 -0.01 0.03 | 0.38 0.43 | -2.53 -2.46", "Si1 | -2.29 1.33 0.03 | 0.01 0.04 -0.03 | 0.04 0.01 | 2.85 2.86", "Si2 | 3.91 1.39 0.03 | 0.00 0.03 -0.02 | 0.03 0.00 | 2.87 2.88", "Si3 | -0.74 4.10 0.03 | -0.01 -0.04 -0.02 | 0.03 0.01 | 2.87 2.88"]}, "curves_in_HSE06": {"columns": "x | Q in u½Å | the cell's energy in eV above its own minimum, of B_Si–Mg_Si(0) | of B_Si–Mg_Si(-1). Brackets mark a point that the curve leaves out, as one charge's electrons are changing their state there or before it, and a dash one that wasn't obtained.", "points": ["-3.64 | -2.71 | 2.602 | –", "-2.67 | -1.99 | 1.402 | –", "-1.74 | -1.29 | 0.596 | (1.043)", "-0.83 | -0.62 | 0.137 | (0.443)", "0.00 | 0.00 | 0.000 | (0.209)", "0.25 | 0.19 | 0.013 | 0.135", "0.50 | 0.37 | 0.051 | 0.061", "0.75 | 0.56 | 0.115 | 0.015", "1.00 | 0.74 | 0.204 | 0.000", "1.75 | 1.30 | 0.606 | 0.147", "2.51 | 1.87 | (1.171) | 0.609", "3.28 | 2.44 | – | 1.406", "4.07 | 3.03 | – | 2.605"]}, "host_crystal": {"primitive_cell_Å": ["3.0779 0.0000 0.0000", "-1.5390 2.6655 0.0000", "0.0000 0.0000 10.0772"], "supercell_matrix": [[0, 4, 0], [2, -1, -1], [-5, -2, 0]], "nearest_image_Å": 12.3, "means_over_directions_in_r²SCAN": {"optical_permittivity": 6.64, "static_permittivity": 10.0, "mean_longitudinal_optical_phonon_meV": 121}, "masses_of_one_band_and_valley_in_HSE06": {"electron": {"density_of_states": 0.35, "harmonic_mean": 0.34}, "hole": {"density_of_states": 1.6, "harmonic_mean": 0.68}}}, "notes_on_the_results": {"notes_with_values_in_HSE06_unless_they_name_another_method": ["In the search for starts B_Si–Mg_Si(0) had another spin within 0.1 eV, so its spin is undecided.", "This B_Si–Mg_Si(-1) lies 0.04 eV above the lowest that was found at that charge. The level between the two charges' lowest states is at 0.64 eV from the valence band's edge.", "In the search for starts B_Si–Mg_Si(-1) had another spin within 0.1 eV, so its spin is undecided.", "In HSE06, DD-r²SCAN and HISS the carrier changes its orbital on the defect between the minima. The curves keep to one orbital, so barriers beyond that change are less sure."]}, "run_times": ["HSE06 relaxation and search for lower electronic states in our DFT code, 3 runs (160 atoms): 29 to 33 s each on one H100.", "HSE06 in our DFT code: both charges' relaxations, the points of both curves, and the searches for lower electronic states (160 atoms): 217 s on one H100.", "HSE06 relaxation of the perfect supercell, and band edges in the primitive cell, in our DFT code (160 atoms): 12 s on one H200.", "HSE06 electron–phonon couplings with the band edges in our DFT code (160 atoms): 136 s on one H100.", "DD-r²SCAN in our DFT code: both charges' relaxations, the points of both curves, and the searches for lower electronic states (160 atoms): 259 s on one H100.", "DD-r²SCAN relaxation of the perfect supercell, and band edges in the primitive cell, in our DFT code (160 atoms): 15 s on one H100.", "HISS in our DFT code: both charges' relaxations, the points of both curves, and the searches for lower electronic states (160 atoms): 298 s on one H100.", "HISS relaxation of the perfect supercell, and band edges in the primitive cell, in our DFT code (160 atoms): 33 s on one H200.", "r²SCAN in our DFT code: both charges' relaxations, the points of both curves, and the searches for lower electronic states (160 atoms): 1,130 s on 32 vCPUs (Intel Xeon 6975P-C).", "r²SCAN relaxation of the perfect supercell, and band edges in the primitive cell, in our DFT code (160 atoms): 17 s on 32 vCPUs (AMD EPYC)."]}